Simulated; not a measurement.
{"formula": "CsSn2Cl5", "space_group": "I4/mcm", "property": "Seebeck coefficient against doping and temperature", "of": {"carriers": "holes"}, "method": {"name": "Boltzmann equation at a constant relaxation time, on HSE06's bands with spin–orbit coupling, as our own script fitted them to its levels and r²SCAN's", "program": "The DFT code and BoltzTraP2 26.3.1", "known_error": "In our only tests with gaps over 1 eV in r²SCAN, on three oxides and TiCoSb, whose gaps reach 2.2 eV, it fell short of all 14 measured coefficients, typically by a third."}, "notes": ["BoltzTraP2 interpolated the bands from 230 k-points that symmetry leaves distinct, and misses further points near the edges by about 1 meV.", "Each mass is that of one parabolic band with as many holes and the same conductivity or Seebeck coefficient.", "The values without an axis are for grains of all orientations side by side.", "While one sign of carrier conducts, the coefficient depends on how the relaxation time changes with energy, and not on its length. The second set of values has scattering in proportion to the density of states, which in doped crystals missed measurements by more, nearly always falling short, and sometimes had the wrong sign.", "The highest power factor is sought among the dopings of 10¹⁷ to 10²¹ per cm³ that give the coefficient the carriers' own sign, and leave the Fermi level within 0.5 eV of the gap.", "Doping only moves the Fermi level in the static crystal's bands, which is crude at 10²¹ per cm³. Phonon drag and polarons are left out, and whether the crystal can be so doped or so heated isn't calculated.", "The remaining notes are on the crystal's structure and ground state.", "The gap of a halide in r²SCAN+rVV10 is typically 25 to 35% too narrow, by our tests."], "structure": {"cell": {"a": 8.067, "c": 14.77}, "sites": [["Cs", "4a", 0, 0, 0.25], ["Sn", "8h", 0.1788, 0.6788, 0], ["Cl", "4c", 0, 0, 0], ["Cl", "16l", 0.1643, 0.6643, 0.3738]], "relaxed_in": "r²SCAN+rVV10", "starting_structure": "a measured one from the Crystallography Open Database"}, "values": {"net_doping_per_cm3": [1e+18, 1e+19, 1e+20, 1e+21], "seebeck_coefficient_microvolt_per_K": {"300 K": [689, 491, 294, 109], "600 K": [757, 558, 360, 165], "900 K": [784, 585, 387, 187]}, "seebeck_coefficient_with_scattering_by_density_of_states_microvolt_per_K": {"300 K": [637, 438, 243, 68], "600 K": [736, 537, 340, 158], "900 K": [787, 589, 391, 200]}, "seebeck_coefficient_by_axis_microvolt_per_K": {"a": {"300 K": [693, 495, 298, 115], "600 K": [763, 564, 366, 171], "900 K": [789, 590, 392, 192]}, "c": {"300 K": [669, 470, 272, 74], "600 K": [716, 518, 319, 114], "900 K": [741, 543, 344, 140]}}, "conductivity_over_relaxation_time_1e18_per_ohm_m_s": {"300 K": [0.011, 0.11, 1.1, 8.4], "600 K": [0.007, 0.07, 0.69, 5.9], "900 K": [0.0052, 0.052, 0.52, 4.6]}, "conductivity_over_relaxation_time_by_axis_1e18_per_ohm_m_s": {"a": {"300 K": [0.014, 0.14, 1.4, 11], "600 K": [0.0091, 0.091, 0.9, 7.9], "900 K": [0.007, 0.07, 0.69, 6.3]}, "c": {"300 K": [0.0056, 0.055, 0.53, 3.6], "600 K": [0.0027, 0.027, 0.26, 2.0], "900 K": [0.0016, 0.016, 0.16, 1.3]}}, "fermi_level_below_the_valence_band_top_eV": {"300 K": [-0.15, -0.09, -0.03, 0.05], "600 K": [-0.36, -0.24, -0.12, 0.01], "900 K": [-0.59, -0.41, -0.23, -0.04]}, "conductivity_mass_in_electron_masses": {"300 K": [2.5, 2.5, 2.6, 3.4], "600 K": [4.0, 4.0, 4.1, 4.8], "900 K": [5.4, 5.4, 5.5, 6.1]}, "seebeck_mass_in_electron_masses": {"300 K": [4.6, 4.5, 4.5, 4.0], "600 K": [3.8, 3.8, 3.8, 3.5], "900 K": [3.2, 3.2, 3.1, 2.9]}, "highest_power_factor_over_relaxation_time_1e10_W_per_m_K2_s": {"300 K": 13, "600 K": 16, "900 K": 16}, "doping_at_that_power_factor_per_cm3": {"300 K": 4e+20, "600 K": 7e+20, "900 K": 9e+20}, "seebeck_coefficient_at_that_power_factor_microvolt_per_K": {"300 K": 182, "600 K": 191, "900 K": 197}, "gap_of_these_bands_eV": 3.78}, "ground_state": {"method": "r²SCAN+rVV10", "program": "dft", "energy_above_hull_meV_per_atom": 0, "magnetic_order": "none"}, "notes_on_the_results": {"notes": ["The bands are r²SCAN's, corrected by a fit to HSE06's own levels at 34 k-points. Near the edges the fit misses a point that is left out of it by about 1 meV, on average.", "The bands have a gap of 3.78 eV, against a gap of 3.23 eV in r²SCAN with spin–orbit coupling.", "Within 0.3 eV of their top, the valence bands have maxima at a point near k = (0.28, 0.28, 1) (4 valleys) and at Γ (one valley, 0.10 eV lower). Here k is in the reciprocal axes of the conventional cell. Valleys with a barrier of under 15 meV between them count as one."]}, "run_times": {"this_property": ["r²SCAN single point, 2 runs (16 atoms): 7 s (3×3×3 k-mesh) and 10 s (75 k-points) on 4 vCPUs (AMD EPYC).", "r²SCAN single point with band energies (16 atoms, 3×3×3 k-mesh, bands at 39 k-points): 9 s on 16 vCPUs (AMD EPYC).", "r²SCAN single point with band energies, 2 runs (16 atoms, 3×3×3 k-mesh): 9 s (bands at 6 k-points) and 17 s (bands at 26 k-points) on 4 vCPUs (AMD EPYC).", "r²SCAN+SOC single point with band energies, 6 runs (16 atoms, 3×3×3 k-mesh): from 11 s (bands at 4 k-points) to 70 s (bands at 92 k-points) on 16 vCPUs (AMD EPYC), summing to 3.9 min.", "Gaussian-process model of a hybrid's correction to the bands, 3 runs: 1 s each on 4 vCPUs (Intel Xeon), summing to 3 s.", "HSE06+SOC single point with band energies, 2 runs (16 atoms, 2×2×2 k-mesh, light settings): 71 s (bands at 12 k-points) and 85 s (bands at 18 k-points) on 32 vCPUs (AMD EPYC).", "BoltzTraP2, band interpolation and Boltzmann transport (16 atoms, 8 bands, 230 irreducible k-points): 4 s on 4 vCPUs (Intel Xeon).", "BoltzTraP2, band interpolation and search for valleys (16 atoms, 8 bands, 230 irreducible k-points): 2 s on 4 vCPUs (Intel Xeon).", "Together these used 2.5 vCPU-hours."]}}